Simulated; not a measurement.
{"formula": "MnTiO3", "space_group": "C2/m", "property": "relaxed structure and formation energy", "method": {"name": "r²SCAN+U (U = 1.7 eV on Mn and 1.4 eV on Ti)", "program": "dft", "known_error": "On oxides and halides with a U in our tests, it missed measured formation enthalpies by 0.03 eV per atom and volumes by 1% on average. Its competing phases and elements may have used any of our builds. Put on one zero, their energies agreed within 0.13 meV per atom in nine of ten, but about one magnetic run in fifty ended in another state."}, "notes": ["A learned potential took the relaxation's first steps, and DFT finished it. No distortion of lower symmetry was looked for, except any that an order of spins or orbitals brings, so the crystal may be unstable against one.", "The hull is built from a list of measured and predicted phases of these elements, in the same method. Most of those were relaxed by a learned potential and then loosely by DFT, which in a few left the potential's cell as it was.", "The energies of the metals with a U, and of O₂, F₂ and Cl₂, each have a shift that is fitted to measured formation enthalpies.", "A label such as O1 counts that element's sites, in the structure's order.", "The formation energy is relative to Mn's fitted energy, Ti's fitted energy and O₂'s fitted energy.", "Its gap is called direct or indirect in the zone of the magnetic cell, which is twice as large as the crystal's primitive cell and folds its bands.", "In our tests on oxides of divalent Mn or Ni, the gap in r²SCAN with a U was mostly too narrow, by up to 1.8 eV.", "r²SCAN+U can choose the wrong magnetic order, or give one to a crystal that really has none."], "caution": "Some of these results are doubtful; see the notes after them.", "values": {"formation_energy_eV_per_atom": -2.762, "energy_above_hull_meV_per_atom": 78, "band_gap_eV": 2.8, "gap_is_direct": false, "least_direct_gap_eV": 2.82, "density_g_per_cm3": 4.27, "volume_Å3_per_atom": 11.72, "magnetic_order": "antiferromagnetic", "kind_of_order_is_decided_in_this_method": true, "net_moment_μB_per_formula_unit": 0.0, "dimensions_of_bonding": 3, "is_polar": false, "nearest_neighbours_Å": {"Ti–O": 1.82, "Mn–O": 2.13}, "neighbours": {"Mn": "6 O at 2.13 to 2.32 Å [distorted MnO₆ trigonal prism]", "Ti": "6 O (4 at 1.82 to 1.87 and 2 at 2.35 to 2.57 Å)", "O1": "3 Ti (2 at 1.87 and 1 at 2.57 Å, the nearest two 129° apart) and 1 Mn at 2.32 Å", "O2": "1 Ti at 1.84 Å and 3 Mn (1 at 2.13 and 2 at 2.25 Å)", "O3": "2 Ti at 1.82 and 2.35 Å and 2 Mn at 2.18 Å"}, "shortest_distances_of_other_pairs_Å": {"Ti–Ti": 3.23, "Mn–Mn": 3.3, "Mn–Ti": 3.36}, "lowest_mixture_of_other_formulas": [{"formula": "MnTi2O5", "space_group": "Cmcm", "share_of_atoms": 0.533, "formation_energy_eV_per_atom": -2.997, "structure_is_by_analogy": true}, {"formula": "Mn2TiO4", "space_group": "P4_322", "share_of_atoms": 0.467, "formation_energy_eV_per_atom": -2.591, "structure_is_from": "the Materials Project"}], "energy_above_that_mixture_meV_per_atom": 46}, "measured": ["Measured on MnTiO3 (R-3): density 4.54 g/cm³ (298 K).", "Measured on MnTiO3 (hexagonal, R-3): density 4.55 g/cm³ (298 K).", "Measured on MnTiO3 (R-3): formation enthalpy -1354 kJ/mol (298 K).", "Measured on MnTiO3 (R-3): formation enthalpy -1355.6 kJ/mol (298 K).", "Measured on TiMnO3 (R-3): volume 10.89 Å³/atom (diffraction)."], "structure": {"cell": {"a": 11.527, "b": 3.377, "c": 6.071, "beta": 97.27}, "sites": [["Mn", "4i", 0.1387, 0, 0.3697], ["Ti", "4i", 0.3827, 0, 0.1197], ["O", "4i", 0.1611, 0, 0.9952], ["O", "4i", 0.3247, 0, 0.3877], ["O", "4i", 0.4616, 0, 0.7814]], "relaxed_in": "r²SCAN+U (U = 1.7 eV on Mn and 1.4 eV on Ti)", "before_relaxation": {"source": "a calculated one from the Alexandria database", "space_group": "C2/m", "cell": {"a": 11.978, "b": 3.352, "c": 6.165, "beta": 97.55}, "sites": [["Mn", "4i", 0.1396, 0, 0.3653], ["Ti", "4i", 0.3852, 0, 0.1306], ["O", "4i", 0.1561, 0, 0.9947], ["O", "4i", 0.3227, 0, 0.3875], ["O", "4i", 0.4656, 0, 0.7707]]}}, "notes_on_the_results": {"notes": ["Through its 6 O, Mn shares edges with 4 Mn and 3 Ti, and corners with 4 Ti. Through its 6 O, Ti shares edges with 3 Mn and 3 Ti, and corners with 4 Mn and 2 Ti (Ti–O–Ti 129°).", "The crystal lies 78 meV per atom above another structure of this formula, a measured one (COD 9007384) in space group R-3. That structure has a formation energy of −2.840 eV per atom and 10.9 Å³ per atom, and is listed with 10 atoms in its primitive cell. On its own mesh of k-points, that structure's gap is 2.7 eV in r²SCAN+U (a full calculation may find another magnetic order, and a gap that differs by about 1 eV).", "Occupations of the d shells' natural orbitals, out of 1 for each spin, with U = 1.7 eV on Mn and 1.4 eV on Ti: Mn, majority 1.00, 0.99 × 2, 0.98 × 2 and minority 0.08, 0.07, 0.05, 0.03, 0.02; Ti, 0.28, 0.27, 0.22, 0.19, 0.17 in both spins."]}, "run_times": {"relaxation_and_ground_state": ["The learned potential PET-OMat, first guess at the structure, which DFT may not use (10 atoms): 9 s on 4 vCPUs (AMD EPYC).", "r²SCAN+U single point, 13 runs (spin-polarised): from 6 s (10 atoms, 60 k-points, light settings) to 36 s (20 atoms, 30 k-points, light settings) on 4 vCPUs, summing to 3.0 min.", "r²SCAN+U single point, 4 runs (spin-polarised): from 6 s (20 atoms, 36 k-points, light settings) to 19 s (20 atoms, 192 k-points) on 16 vCPUs, summing to 47 s.", "r²SCAN+U relaxation (10 atoms, 80 k-points, spin-polarised, 8 steps): 11 s on 16 vCPUs (AMD EPYC).", "r²SCAN+U single point with band energies, 3 runs (20 atoms, 192 k-points, spin-polarised): from 19 s (bands at 34 k-points) to 79 s (bands at 155 k-points) on 16 vCPUs, summing to 2.0 min.", "Together these used 60 vCPU-minutes."]}}